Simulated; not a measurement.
{"formula": "Sn6SiO8", "space_group": "P6_3mc", "property": "Pockels effect", "method": {"name": "r²SCAN perturbation theory for χ⁽²⁾, the Raman tensors, the Born charges and the vibrations at Γ, in a clamped cell at 0 K and at low optical frequency", "program": "The DFT code, with our own scripts for combining those by Veithen, Gonze and Ghosez's formula", "known_error": "In our tests of χ⁽²⁾, from which the electrons' part follows, on 17 crystals with gaps over 1.5 eV in r²SCAN, a main entry was typically 15% from the one measured with infrared light and at worst 3 times it, in NaNO₂, and small entries were far rougher."}, "notes": ["The electrons' response keeps r²SCAN's own gap, which is about 2.1 eV on its k-mesh, though a mesh can miss the band edges. The electrons' part of r doesn't rest on the vibrations, and is given for its own best directions.", "Where a cation has a lone pair, as Pb, Bi and Sn can, r²SCAN can greatly overstate the polar distortion, as it did in PbTiO₃ and Sn₂P₂S₆.", "The values leave out spin–orbit coupling.", "The remaining notes are on the crystal's structure and ground state.", "The gap in r²SCAN is typically 20 to 30% too narrow, by our tests."], "structure": {"cell": {"a": 7.321, "c": 11.847}, "sites": [["Sn", "6c", 0.1723, 0.8277, 0], ["Sn", "6c", 0.4941, 0.5059, 0.2424], ["Si", "2b", "1/3", "2/3", 0.499], ["O", "2b", "1/3", "2/3", 0.3601], ["O", "2b", "1/3", "2/3", 0.9782], ["O", "6c", 0.1933, 0.8067, 0.1744], ["O", "6c", 0.4559, 0.5441, 0.546]], "relaxed_in": "r²SCAN", "starting_structure": "a measured one from the Crystallography Open Database"}, "values": {"largest_r_pm_per_V": null, "largest_n3r_pm_per_V": null, "largest_n3r_over_the_permittivity_along_the_field_pm_per_V": null, "largest_electrons_part_pm_per_V": 1.2, "refractive_indices_for_light_polarised": {"across c": 2.276, "along c": 2.243}}, "ground_state": {"method": "r²SCAN", "program": "dft", "energy_above_hull_meV_per_atom": 45, "magnetic_order": "none"}, "notes_on_the_results": {"notes": ["No r is given. A vibration at Γ is imaginary, at 90i cm⁻¹, so in r²SCAN the crystal would distort, unless zero-point motion or heat holds it. The ions' response is given only at a minimum. That vibration's kinetic energy is 62% Sn and 38% O. Moving the atoms along the vibration at 90i cm⁻¹ would lower the space group to P31c."]}, "run_times": {"this_property": ["r²SCAN DFPT Raman tensors and χ⁽²⁾ with their ground state (30 atoms, 32 k-points, 144-point k-mesh for the field's response in a reduced basis): 41 min on 32 vCPUs (AMD EPYC).", "r²SCAN DFPT Γ-point phonons, permittivity and Born charges with their ground state (30 atoms, 48 k-points, 144-point k-mesh for the field's response in a reduced basis): 40 min on 16 vCPUs (Intel Xeon).", "Together these used 33 vCPU-hours."]}}